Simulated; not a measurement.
{"formula": "TaTe3", "space_group": "Cmcm", "property": "surface energy and work function", "of": {"face": "(0 1 0)", "termination": "Te, with 2 Te at 0.91 Å beneath it as cut"}, "method": {"name": "r²SCAN+rVV10 on a slab", "program": "dft", "known_error": "In our r²SCAN tests, work functions were 0.2 eV too low on average and up to 0.7 (37 faces of 16 crystals), and five elements' mean surface energies within 21% of measurement; compounds' are untested."}, "notes": ["The surface stress is rough: in our test on one face of a metal, it went from 0.8 to 1.9 N/m with the mesh and the thickness.", "Layers, chains or molecules can stay where the learned potential left them, with forces under the limit, so the outer atoms' moves are unsure.", "The cut breaks no bond between nearest neighbours.", "The slab is bare and stoichiometric. A learned potential (PET-OMat) chose its cut and starting positions, from which r²SCAN+rVV10 relaxed it. A reconstruction may have been missed, and no other thickness was tried.", "The values leave out spin–orbit coupling."], "caution": "The crystal's structure or ground state is in some doubt; see the notes after the results.", "values": {"surface_energy_J_per_m2": 0.24, "cleavage_energy_meV_per_A2": 30.2, "work_function_eV": 4.97, "tensile_surface_stress_averaged_over_directions_N_per_m": 0.1, "outer_atoms_move_out_from_slab_middle_A": {"Te": -0.02}}, "structure": {"cell": {"a": 3.641, "b": 13.544, "c": 8.717}, "sites": [["Ta", "4c", 0, 0.2378, 0.25], ["Te", "4c", 0, 0.5817, 0.25], ["Te", "8f", 0, 0.1491, 0.5663]], "relaxed_in": "r²SCAN+rVV10", "starting_structure": "a calculated one from the Alexandria database", "slab": {"atoms": 16, "thickness_A": 13.5, "surface_cell": {"a": 3.64, "b": 8.72, "gamma": 90.0}}}, "ground_state": {"method": "r²SCAN+rVV10", "program": "dft", "energy_above_hull_meV_per_atom": 15, "magnetic_order": "none"}, "notes_on_the_results": {"notes": ["The remaining notes are on the crystal's structure and ground state.", "Another structure of this formula, one built by analogy with a form of TaSe₃, in space group P2_1/m, lies 13 meV per atom below the crystal."]}, "run_times": {"this_property": ["The learned potential PET-OMat, first guess at the structure, which DFT may not use (8 atoms): 10 s on 4 vCPUs (AMD EPYC).", "The learned potential PET-OMat, screening and relaxations of candidate slabs, 2 runs (at most 112 atoms): 52 s (1 face) and 3.7 min (13 faces) on 16 vCPUs.", "r²SCAN+rVV10 relaxation in a fixed cell (16 atoms, 50 k-points, cell with vacuum, 5 steps): 3 s on one H100 GPU.", "r²SCAN+rVV10 relaxation in a fixed cell (32 atoms, 20 k-points, cell with vacuum, 7 steps): 74 s on 16 vCPUs (AMD EPYC).", "r²SCAN+rVV10 single point, 2 runs: 43 s (8 atoms, 1,050 k-points) and 95 s (16 atoms, 105 k-points, cell with vacuum) on 4 vCPUs (Intel Xeon).", "r²SCAN+rVV10 single point, 2 runs: 25 s (8 atoms, 945 k-points) and 71 s (32 atoms, 45 k-points, cell with vacuum) on 16 vCPUs (AMD EPYC).", "Together these used 2.1 vCPU-hours and 3 s of an H100.", "These runs were for 2 cuts of its faces together."]}}